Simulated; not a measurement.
{"material": "Ruddlesden–Popper Sr₄Ti₃O₁₀ with 2 Zr for Ti in 2 formula units, in the lowest arrangement found, stress-free", "wanted": "its permittivity, soft modes and gap, as a capacitor's dielectric", "series": ["Ruddlesden–Popper Sr₄Ti₃O₁₀ with n times 1 Zr for Ti, in the lowest arrangement found, stress-free: the share changes", "Ruddlesden–Popper Sr₄Ti₃O₁₀ with 2 M for Ti in 2 formula units, in the lowest arrangement found, stress-free: M changes"], "method": "Plane-wave PAW DFT in VASP 6.6.1 (a patched build, r10), at 0 K and without spin, in a neutral periodic cell, Sr₈Ti₄Zr₂O₂₀. It has a cutoff of 600 eV, mostly the GW potentials, a correction for Pulay stress, and 16 k-points, moved a quarter of a step off Γ. The learned potential PET-MAD relaxed all 6 distinct arrangements of the added and missing atoms. It then searched for distortions from 190 shaken starts, and PBEsol relaxed its lowest 4 minima and went on from the lowest. The arrangements had two searches, of which the second and longer favoured symmetric ones, and replaced the first only if PBEsol put it 3 meV per formula unit lower. As the cell repeats, its added Zr atoms form endless sheets of sites under 4 Å apart. Each functional relaxed the atoms and the lattice itself, and went on downhill wherever a vibration at Γ was unstable, alone or with a strain, whose stiffness was taken from the learned potential. So only distortions with this cell's period were tried. PBEsol then relaxed the cell again from forms in which some or all of its oppositely polarised chains of octahedra were made parallel. None ended in another form of this phase that was clearly lower. Force constants are by central differences: along all 99 directions in PBEsol, and along the soft and polar ones (23 in r²SCAN+rVV10 and 22 in the LDA) in the others, with PBEsol's between the rest. Optical permittivities and Born charges are by perturbation theory, which VASP doesn't have for meta-GGAs. So each permittivity that is labelled r²SCAN+rVV10 has that functional's structure and forces, but PBEsol's optical part and Born charges on that structure. For fields of 1 MV/cm, the atoms are relaxed at fixed strain under the field's forces on their zero-field Born charges, with the symmetry that the field leaves. Gaps are on a finer mesh through Γ. A hybrid's is for the r²SCAN+rVV10 structure, as PBEsol's gap there plus the hybrid's change from it on a coarse mesh. The dielectric-dependent hybrid is PBE0 with its share of exact exchange set to 1 over PBEsol's mean optical permittivity there.", "definitions": "Permittivities are relative and at fixed strain, for one domain with classical ions at 0 K, and have no part from moving walls, hopping defects or carriers. a, b and c are the conventional axes of the ideal Ruddlesden–Popper structure, as this cell deforms them. Where it shears them, values along a, b and c are along the three perpendicular directions that lie nearest to them. A mean is a third of the trace. A numerical range is for every force constant being 0.1 eV/Å² stiffer or softer, and a permittivity is given as over a value where a direction that carries a dipole is too flat to resolve. The permittivity between two fields is the change in electric displacement over the change in field, each applied to the relaxed cell. An axis's soft mode is the lowest transverse vibration that gives at least a tenth of the ions' permittivity along it, or else the one that gives most. Where several give about a tenth, a slight change in the forces can change which that is. A negative frequency is an imaginary one. A polar distortion is one that allows a polarisation which the ions on their ideal sites wouldn't, and may be only a dopant's off-centring. Shifts are from the nearest ideal sites, less the anions' mean shift. Their polarisation has no part from the electrons, and includes that of the atoms that move around a dopant or vacancy, which isn't ferroelectricity. Space groups hold within 0.012 Å, and coordinations are Hoppe's effective ones. A cell's framework is the bonds of the cations on Ti's sites, up to 1.3 times each one's mean length. The cell counts as its phase while it keeps most of the ideal framework's bonds, gains few others, and keeps roughly its shape, so it may be tilted, distorted, or rebuilt around a dopant.", "known_errors": ["Against measurements, where the first method is judged by marks that were set beforehand. In these checks alone, a cell with any polar distortion counts as having a 1/ε of 0, since none of the measured crystals is ferroelectric.", "1/ε of titanates and KTaO₃ at room temperature, in r²SCAN+rVV10, PBEsol and the LDA: 5 values are off by a mean 46%, 61% and 32%, or with signs −43%, −61% and −12% (mark 20%). That misses. Scored again afterwards, with each polar cell's own permittivity: 5 values are off by a mean 36%, 42% and 32%, or with signs −33%, −41% and −12%.", "1/ε of rutile, titanates and BaZrO₃ under 50 K, in r²SCAN+rVV10, PBEsol and the LDA: 6 values are off by a mean 32%, 49% and 31%, or with signs −27%, −49% and −2.7% (mark 20%). That misses.", "1/ε between undoped oxides or their axes, in r²SCAN+rVV10, PBEsol and the LDA: 20 changes are off by 23%, 24% and 26% of their mean size (mark 50%); the sign is right in 20, 20 and 20 of 20 (mark 80%). That passes. Scored again afterwards, with each polar cell's own permittivity: 20 changes are off by 24%, 26% and 26% of their mean size; the sign is right in 20, 19 and 20 of 20.", "1/ε with doping or alloying, in rutile, perovskites and MgO, where Al in rutile has only a sign, in r²SCAN+rVV10, PBEsol and the LDA: 7 changes are off by 132%, 122% and 136% of their mean size (mark 50%); the sign is right in 8, 5 and 7 of 10 (mark 80%). That misses. Scored again afterwards, with each polar cell's own permittivity: 7 changes are off by 62%, 72% and 63% of their mean size; the sign is right in 8, 6 and 7 of 10.", "Whether a crystal, alloy or strained film is ferroelectric when cold, in r²SCAN+rVV10, PBEsol and the LDA: it's right in 17, 15 and 17 of 19 (mark 80%). That passes.", "SrTiO₃'s permittivity between ±1 MV/cm at room temperature, from a fit that is probably extrapolated, and which of two directions in rutile a field lowers more, in r²SCAN+rVV10, PBEsol and the LDA: 1 value is off by 39%, 54% and 17%, or with signs 39%, 54% and 17% (mark 30%); the sign is right in 1, 1 and 1 of 1 (mark 100%). That misses.", "Undoped oxides' soft modes at room temperature, in r²SCAN+rVV10, PBEsol and the LDA: 11 values are off by a mean 17%, 27% and 15%, or with signs −14%, −27% and −9% (mark 15%). That misses.", "Undoped oxides' lattice constants at room temperature, in r²SCAN+rVV10, PBEsol and the LDA: 12 values are off by a mean 0.2%, 0.3% and 1.2%, or with signs −0.2%, −0.3% and −1.2% (mark 0.5%). That passes.", "Undoped oxides' optical permittivity, which for the first method is PBEsol's on its structure, in r²SCAN+rVV10, PBEsol and the LDA: 7 values are off by a mean 15%, 16% and 15%, or with signs 15%, 16% and 15% (mark 10%). That misses.", "Undoped oxides' gaps, mostly optical ones, in HSE06, the dielectric-dependent hybrid, r²SCAN+rVV10, PBEsol and the LDA: 18 values are off by a mean 8%, 6%, 29%, 42% and 40%, or with signs −2.6%, 3.0%, −29%, −42% and −40% (mark 10%); 11 changes are off by 38%, 20%, 38%, 48% and 43% of their mean size (mark 50%); the sign is right in 10, 11, 10, 9 and 10 of 11 (mark 80%). That passes.", "A ferroelectric cell's permittivity is that of one frozen domain. So a dopant or strain that makes it more polar can lower it here, and yet raise it at room temperature, by bringing the Curie point nearer. No such permittivity has a check against measurements.", "A finer k-mesh moved a soft mode's force constant by up to 0.1 eV/Å² in rutile, anatase and SrTiO₃, which is about 3% of a permittivity of 100, and 30% of one of 1,000. Equivalent axes can differ by as much. Four cases were repeated whole on finer meshes, which moved their gaps by under 1%.", "In the first 63 repeats in Quantum ESPRESSO, with other potentials, PBEsol's 1/ε differed by a median 3%. Soft crystals differed more: KTaO₃'s permittivity was about 330 here and 2,500 there, and BaO's 109 and 75.", "A doped cell is one arrangement, and not an average over them. So the arrangement, and the cell's shape, can decide the sign of a change, and of a trend with the share.", "The learned potential slightly favours polar forms. Of the first 135 cells that were searched again from another seed, two ended lower, by 1 and 4 meV per formula unit. "], "doubts": ["Some of these results are doubtful; see the notes after them."], "static_permittivity_along_a_b_c": {"r²SCAN+rVV10": [195, 195, 27.4], "PBEsol": [79.4, 79.4, 28.3], "LDA": [128, 128, 26.7]}, "mean_static_permittivity": {"r²SCAN+rVV10": 139, "PBEsol": 62.4, "LDA": 94.3}, "principal_static_permittivities": {"r²SCAN+rVV10": [27.4, 166, 223], "PBEsol": [28.2, 71.6, 87.4], "LDA": [26.6, 127, 129]}, "optical_permittivity_along_a_b_c": {"PBEsol on the r²SCAN+rVV10 structure": [5.22, 5.22, 5.1], "PBEsol": [5.13, 5.13, 5.07], "LDA": [5.23, 5.23, 5.12]}, "along b (the most polarisable axis in PBEsol)": {"static_permittivity's_numerical_range": {"r²SCAN+rVV10": [173, 223], "PBEsol": [75.5, 83.9], "LDA": [118, 140]}, "permittivity_between_fields_of_±1_MV_per_cm": {"r²SCAN+rVV10": 149, "PBEsol": 167, "LDA": 132}, "polarisation_gained_in_each_field_uC_per_cm2": {"r²SCAN+rVV10": [13.06, 13.06], "PBEsol": [14.73, 14.73], "LDA": [11.63, 11.63]}, "energy_stored_in_each_field_J_per_cm3": {"r²SCAN+rVV10": [3.86, 3.86], "PBEsol": [6.51, 6.51], "LDA": [5.05, 5.05]}}, "soft_mode_along_a_b_c_per_cm": {"r²SCAN+rVV10": [71, 71, 188], "PBEsol": [121, 121, 182], "LDA": [77, 77, 191]}, "its_share_of_the_ions'_permittivity": {"r²SCAN+rVV10": [0.39, 0.39, 0.13], "PBEsol": [0.23, 0.23, 0.15], "LDA": [0.11, 0.11, 0.16]}, "the_cell's_lowest_and_highest_optical_vibration_per_cm": {"PBEsol": [62, 814]}, "gap_eV": {"r²SCAN+rVV10": 2.4, "PBEsol": 2.14, "LDA": 1.89, "HSE06": 3.55, "dielectric-dependent hybrid": 3.76}, "dielectric-dependent_hybrid's_share_of_exact_exchange": 0.193, "space_group": {"r²SCAN+rVV10": "P2_1/c", "PBEsol": "P2_1/c", "LDA": "P2_1/c"}, "a_b_c_A": {"r²SCAN+rVV10": [3.946, 3.946, 28.603], "PBEsol": [3.949, 3.949, 28.431], "LDA": [3.903, 3.903, 28.242]}, "angles_deg": {"r²SCAN+rVV10": [89.9, 89.9, 90.0], "PBEsol": [89.9, 89.9, 90.0], "LDA": [89.9, 89.9, 90.1]}, "volume_per_formula_unit_A3": {"r²SCAN+rVV10": 222.68, "PBEsol": 221.73, "LDA": 215.15}, "mean_polar_shift_of_Ti_along_a_b_c_A": {"r²SCAN+rVV10": [0.0, 0.0, 0.0], "PBEsol": [0.0, 0.0, 0.0], "LDA": [0.0, 0.0, 0.0]}, "mean_angle_at_the_anions_that_join_octahedra_deg": {"r²SCAN+rVV10": 170.0, "PBEsol": 167.1, "LDA": 167.9}, "what_explains_them_in_r²SCAN+rVV10": {"by_element": {"Sr": {"mean_bond_A": 2.694, "shortest_bond_A": 2.462, "coordination": 9.3, "largest_shift_A": 0.16, "mean_PBEsol_born_charge_along_a_b_c_e": [2.43, 2.43, 2.7]}, "Ti": {"mean_bond_A": 1.964, "shortest_bond_A": 1.932, "coordination": 5.9, "largest_shift_A": 0.14, "mean_PBEsol_born_charge_along_a_b_c_e": [6.81, 6.81, 5.78]}, "Zr": {"mean_bond_A": 2.068, "shortest_bond_A": 2.05, "coordination": 6.0, "largest_shift_A": 0.0, "mean_PBEsol_born_charge_along_a_b_c_e": [6.01, 6.01, 6.1]}, "O": {"largest_shift_A": 0.56, "mean_PBEsol_born_charge_along_a_b_c_e": [-2.93, -2.93, -2.84]}}, "framework's_bonds": {"ideal": 36, "lost": 0, "new": 0}, "valence_edge": {"over_the_mean_potential_at_the_oxygen_cores_eV": 121.87, "elements'_shares": {"O": 0.96}}, "conduction_edge": {"over_the_mean_potential_at_the_oxygen_cores_eV": 124.27, "elements'_shares": {"Ti": 0.94}}}, "changes": {"from": "Ruddlesden–Popper Sr₄Ti₃O₁₀, stress-free", "1000 over the mean static permittivity": {"r²SCAN+rVV10": 1.8, "PBEsol": 14.0, "LDA": 3.9, "methods_agree_on_the_sign": "yes"}, "the permittivity between fields of ±1 MV/cm along the most polarisable axis": {"r²SCAN+rVV10": 2.0, "PBEsol": -5.0, "LDA": -3.0, "methods_agree_on_the_sign": "too close to tell"}, "the gap, in eV": {"r²SCAN+rVV10": 0.13, "PBEsol": 0.27, "LDA": 0.01, "HSE06": 0.15, "dielectric-dependent hybrid": 0.31, "methods_agree_on_the_sign": "too close to tell"}}, "second_code": {"method": "PBEsol in Quantum ESPRESSO 7.5, with PseudoDojo's norm-conserving potentials at 100 Ry, on VASP's PBEsol structure and k-points. It has its own optical permittivity, Born charges and forces, with the ions free only along VASP's responses to fields. A negative inverse means that this structure is unstable there.", "1000_over_each_principal_static_permittivity": {"VASP": [11.4, 14.0, 35.5], "Quantum ESPRESSO": [11.6, 14.0, 35.3]}, "mean_optical_permittivity": {"VASP": 5.11, "Quantum ESPRESSO": 5.07}, "its_pressure_less_VASP's_GPa": -0.4}, "r²SCAN+rVV10_structure": {"cell_A": [[3.946, 3.946, 0.004], [3.946, -3.946, 0.0], [-1.981, -1.981, -14.304]], "fractional_positions": {"Sr": "0.1998 0.5016 0.4069; 0.0702 0.4993 0.1494; 0.6998 0.9984 0.4069; 0.3002 0.0016 0.5931; 0.5702 0.0007 0.1494; 0.4298 0.9993 0.8506; 0.8002 0.4984 0.5931; 0.9298 0.5007 0.8506", "Ti": "0.3644 0.5002 0.7143; 0.1356 0.0002 0.2857; 0.8644 0.9998 0.7143; 0.6356 0.4998 0.2857", "Zr": "0.0000 0.0000 0.0000; 0.5000 0.5000 0.0000", "O": "0.1038 0.2522 0.7181; 0.1088 0.7544 0.7146; 0.2856 0.4941 0.5790; 0.4226 0.5083 0.8522; 0.3912 0.2544 0.2854; 0.6038 0.2478 0.7181; 0.2144 0.9941 0.4210; 0.7856 0.0059 0.5790; 0.0774 0.0083 0.1478; 0.9226 0.9917 0.8522; 0.3189 0.1798 0.9974; 0.3962 0.7522 0.2819; 0.6088 0.7456 0.7146; 0.1811 0.6798 0.0026; 0.8962 0.7478 0.2819; 0.8912 0.2456 0.2854; 0.7144 0.5059 0.4210; 0.5774 0.4917 0.1478; 0.6811 0.8202 0.0026; 0.8189 0.3202 0.9974"}}, "notes_on_the_results": {"doubts": ["The functionals differ more than twofold on the static permittivity along b (the most polarisable axis in PBEsol).", "In PBEsol a field of 1 MV/cm seems to switch the cell to another polarisation or form, which may even lie slightly lower, so the permittivity between the fields includes that jump, and may not be reversible."]}, "run_times": ["a search with the learned potential PET-MAD (34 atoms): 251 s on 16 vCPUs (AMD EPYC).", "a search with the learned potential PET-MAD (34 atoms): 234 s on 32 vCPUs (Intel Xeon).", "PBEsol permittivity and Born charges by perturbation theory in Quantum ESPRESSO (34 atoms): 3,204 s on 32 vCPUs (AMD EPYC).", "PBEsol forces on displaced atoms in Quantum ESPRESSO, 3 runs (34 atoms): 592 to 1,776 s each on 32 vCPUs (AMD EPYC, Intel Xeon)."]}